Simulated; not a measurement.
{"formula": "La2NiAl7", "space_group": "I4_1md", "property": "Bader charges", "method": {"name": "r²SCAN, with Bader's analysis of the density", "program": "our DFT code", "known_error": "In our tests on over 100 crystals, our DFT code's and VASP's mean charges of an element differed by 0.01 e in the median, and by about 0.3 e at most, in perchlorates, where our DFT code's match a calculation with all the electrons."}, "notes": ["Sites are numbered by element in the order of the structure's list, and are given only where an element's atoms differ by 0.05 e or more.", "A Bader charge is not an oxidation state: in a salt it's usually smaller, and in an alloy it also counts how the atoms share the space.", "Our own script averages the atoms' charges, and gives any maximum of the density on a bond between two like atoms of a non-metal or metalloid to those atoms.", "Electrons between the atoms, as in an electride, count as an atom's unless the density has a maximum there."], "values": {"mean_charges_e": {"La": 1.36, "Ni": -2.84, "Al": 0.02}, "charges_of_unlike_sites_e": {"Al1": -0.77, "Al2": -0.77, "Al3": -0.05, "Al4": 0.43}, "mean_basin_volumes_Å3": {"La": 23.1, "Ni": 27.4, "Al": 18.3}}, "structure": {"cell": {"a": 6.136, "c": 21.408}, "sites": [["La", "4a", 0, 0, 0], ["La", "4a", 0, 0, 0.4968], ["Ni", "4a", 0, 0, 0.681], ["Al", "4a", 0, 0, 0.1836], ["Al", "4a", 0, 0, 0.3036], ["Al", "4a", 0, 0, 0.7912], ["Al", "16c", 0.2276, 0.2594, 0.8731]], "relaxed_in": "r²SCAN", "starting_structure": "a calculated one from the Materials Project"}, "ground_state": {"method": "r²SCAN", "program": "our DFT code", "energy_above_hull_meV_per_atom": 13, "magnetic_order": "none"}, "run_times": {"this_property": ["Our DFT code, r²SCAN single point with Bader charges (20 atoms, 243 k-points): 25 s on 16 vCPUs (AMD EPYC)."]}}